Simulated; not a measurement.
{"formula": "Y2Cu4Zn3Al", "space_group": "P-4m2", "property": "relaxed structure and formation energy", "method": {"name": "r²SCAN", "program": "dft", "known_error": "On alloys and other crystals with few anions or none in our tests, it missed measured formation enthalpies by 0.05 eV per atom and volumes by 1.5% on average. Its competing phases and elements may have used any of our builds. Put on one zero, their energies agreed within 0.13 meV per atom in nine of ten, but about one magnetic run in fifty ended in another state."}, "notes": ["The hull is built from a list of measured and predicted phases of these elements, in the same method. Most of those were relaxed by a learned potential and then loosely by DFT, which in a few left the potential's cell as it was.", "In our tests the cohesive energies of 22 transition metals missed by 0.4 eV per atom on average, and a compound carries its elements' errors in proportion.", "The states at the Fermi level are averaged over about 0.1 eV.", "A label such as Cu1 counts that element's sites, in the structure's order.", "The formation energy is relative to hcp Y (ferromagnetic in r²SCAN, unlike the real metal; the moments lower that metal by about 40 meV per Y atom), fcc Cu, hcp Zn and fcc Al.", "Our list of phases has no other structure of this formula, so none was compared."], "values": {"formation_energy_eV_per_atom": -0.303, "energy_above_hull_meV_per_atom": 72, "cohesive_energy_eV_per_atom": 3.49, "band_gap_eV": 0.0, "states_at_fermi_level_per_eV_per_atom": 0.52, "unenhanced_sommerfeld_coefficient_mJ_per_K2_per_mol_of_atoms": 1.22, "density_g_per_cm3": 6.5, "volume_Å3_per_atom": 16.74, "magnetic_order": "none", "dimensions_of_bonding": 3, "is_polar": false, "nearest_neighbours_Å": {"Cu–Zn": 2.41, "Cu–Al": 2.48, "Y–Cu": 3.04}, "neighbours": {"Y": "8 Cu (4 at 3.04 and 4 at 3.32 Å), 6 Zn (4 at 3.07 and 2 at 3.31 Å) and 2 Al at 3.31 Å", "Cu1 and Cu2": "4 Zn at 2.44 Å, 4 Cu at 2.81 Å and 4 Y at 3.32 Å [distorted cuboctahedron]", "Cu3": "3 Zn (1 at 2.41 and 2 at 2.48 Å), 2 Al at 2.48 Å and 4 Y at 3.04 Å", "Zn1": "4 Cu at 2.48 Å, 4 Al at 2.81 Å and 4 Y at 3.31 Å [distorted cuboctahedron]", "Zn2": "5 Cu (1 at 2.41 and 4 at 2.44 Å) and 4 Y at 3.07 Å", "Al": "4 Cu at 2.48 Å, 4 Zn at 2.81 Å and 4 Y at 3.31 Å [distorted cuboctahedron]"}, "shortest_distances_of_other_pairs_Å": {"Y–Y": 3.97, "Zn–Zn": 3.97, "Al–Al": 3.97}, "lowest_mixture_of_other_formulas": [{"formula": "YCu2Zn3", "space_group": "P6/mmm", "share_of_atoms": 0.333, "formation_energy_eV_per_atom": -0.342, "structure_is_by_analogy": true}, {"formula": "Y2Cu7Al3", "space_group": "P2/m", "share_of_atoms": 0.267, "formation_energy_eV_per_atom": -0.389, "structure_is_by_analogy": true}, {"formula": "YZn2", "space_group": "Imma", "share_of_atoms": 0.2, "formation_energy_eV_per_atom": -0.453, "structure_is_by_analogy": true}, {"formula": "YCu4Al", "space_group": "Cmmm", "share_of_atoms": 0.2, "formation_energy_eV_per_atom": -0.332, "structure_is_by_analogy": true}], "energy_above_that_mixture_meV_per_atom": 72}, "structure": {"cell": {"a": 3.97, "c": 10.62}, "sites": [["Y", "2g", 0, 0.5, 0.2512], ["Cu", "1a", 0, 0, 0], ["Cu", "1b", 0.5, 0.5, 0], ["Cu", "2g", 0, 0.5, 0.6398], ["Zn", "1c", 0.5, 0.5, 0.5], ["Zn", "2g", 0, 0.5, 0.8669], ["Al", "1d", 0, 0, 0.5]], "relaxed_in": "r²SCAN", "before_relaxation": {"source": "a calculated one from the Alexandria database", "space_group": "P-4m2", "cell": {"a": 3.944, "c": 11.051}, "sites": [["Y", "2g", 0, 0.5, 0.2501], ["Cu", "1a", 0, 0, 0], ["Cu", "1b", 0.5, 0.5, 0], ["Cu", "2g", 0, 0.5, 0.6419], ["Zn", "1c", 0.5, 0.5, 0.5], ["Zn", "2g", 0, 0.5, 0.8638], ["Al", "1d", 0, 0, 0.5]]}}, "notes_on_the_results": {"notes": ["DFT reaches this structure both by itself and after a learned potential has taken the relaxation's first steps. No distortion of lower symmetry was looked for, except any that an order of spins or orbitals brings, so the crystal may be unstable against one.", "No lower state came from starting with parallel or opposed spins."]}, "run_times": {"relaxation_and_ground_state": ["The learned potential PET-MAD, first guess at the structure, which DFT may not use (10 atoms): 13 s on 4 vCPUs (Intel Xeon).", "r²SCAN single point, 12 runs: from 10 s (10 atoms, 200 k-points, light settings) to 44 s (20 atoms, 98 k-points, spin-polarised, light settings) on 4 vCPUs (AMD EPYC), summing to 4.0 min.", "r²SCAN single point, 2 runs (20 atoms, spin-polarised, light settings): 25 s (100 k-points) and 29 s (128 k-points) on 16 vCPUs (AMD EPYC).", "r²SCAN relaxation, 3 runs (10 atoms): from 6 s (256 k-points, 2 steps) to 18 s (256 k-points, 13 steps) on 16 vCPUs (AMD EPYC), summing to 37 s.", "r²SCAN relaxation (10 atoms, 100 k-points, 5 steps): 12 s on 4 vCPUs (AMD EPYC).", "r²SCAN single point with band energies (10 atoms, 256 k-points, bands at 149 k-points): 15 s on 16 vCPUs (AMD EPYC).", "Together these used 46 vCPU-minutes."]}}